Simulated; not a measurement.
{"formula": "EuMoO4Br", "space_group": "P-1", "property": "relaxed structure and formation energy", "method": {"name": "r²SCAN", "program": "dft", "known_error": "On oxides and halides in our tests, it missed measured formation enthalpies by 0.07 eV per atom and volumes by 1% on average. Its competing phases and elements may have used any of our builds. Put on one zero, their energies agreed within 0.13 meV per atom in nine of ten, but about one magnetic run in fifty ended in another state."}, "notes": ["The hull is built from a list of measured and predicted phases of these elements, in the same method. Most of those were relaxed by a learned potential and then loosely by DFT, which in a few left the potential's cell as it was.", "In our tests the cohesive energies of 22 transition metals missed by 0.4 eV per atom on average, and a compound carries its elements' errors in proportion.", "The states at the Fermi level are averaged over about 0.1 eV.", "A label such as Eu1 counts that element's sites, in the structure's order.", "r²SCAN can make the volume of a compound of divalent Eu 5% too small. It also binds trivalent Eu too weakly, by about 0.6 eV for each Eu atom beyond its usual error, in our test against measurement.", "r²SCAN can choose the wrong magnetic order in a metal."], "caution": "Some of these results are doubtful; see the notes after them.", "structure": {"cell": {"a": 6.87, "b": 7.337, "c": 11.332, "alpha": 105.89, "beta": 106.77, "gamma": 92.72}, "sites": [["Eu", "2i", 0.1052, 0.3545, 0.2338], ["Eu", "2i", 0.1587, 0.1298, 0.7423], ["Mo", "2i", 0.224, 0.8151, 0.1301], ["Mo", "2i", 0.274, 0.592, 0.6276], ["O", "2i", 0.1001, 0.0186, 0.1791], ["O", "2i", 0.1144, 0.6547, 0.1949], ["O", "2i", 0.1663, 0.734, 0.9624], ["O", "2i", 0.1574, 0.7928, 0.6958], ["O", "2i", 0.1793, 0.5081, 0.4581], ["O", "2i", 0.2062, 0.4211, 0.6982], ["O", "2i", 0.46, 0.3524, 0.3259], ["O", "2i", 0.4897, 0.867, 0.2032], ["Br", "2i", 0.2411, 1.0033, 0.4865], ["Br", "2i", 0.3162, 0.2922, 0.0254]], "relaxed_in": "r²SCAN", "before_relaxation": {"source": "a guess, made by putting other elements into another crystal's structure, and relaxing or resizing it with learned potentials", "space_group": "P-1", "cell": {"a": 6.909, "b": 7.35, "c": 11.306, "alpha": 106.16, "beta": 106.83, "gamma": 92.41}, "sites": [["Eu", "2i", 0.1061, 0.3586, 0.2324], ["Eu", "2i", 0.1529, 0.1199, 0.7391], ["Mo", "2i", 0.2271, 0.8195, 0.1328], ["Mo", "2i", 0.2717, 0.5782, 0.6302], ["O", "2i", 0.1091, 0.0261, 0.1891], ["O", "2i", 0.117, 0.6563, 0.1937], ["O", "2i", 0.1627, 0.7411, 0.9644], ["O", "2i", 0.1665, 0.7875, 0.6982], ["O", "2i", 0.1798, 0.4944, 0.4605], ["O", "2i", 0.1875, 0.4131, 0.6995], ["O", "2i", 0.4634, 0.3821, 0.3215], ["O", "2i", 0.4911, 0.864, 0.2038], ["Br", "2i", 0.2422, 0.9954, 0.4865], ["Br", "2i", 0.3124, 0.2766, 0.0221]]}}, "values": {"formation_energy_eV_per_atom": -2.409, "energy_above_hull_meV_per_atom": 0, "cohesive_energy_eV_per_atom": 5.34, "band_gap_eV": 0.0, "states_at_fermi_level_per_eV_per_atom": 0.36, "unenhanced_sommerfeld_coefficient_mJ_per_K2_per_mol_of_atoms": 0.85, "density_g_per_cm3": 5.0, "volume_Å3_per_atom": 18.61, "magnetic_order": "ferromagnetic", "kind_of_order_is_decided_in_this_method": false, "net_moment_μB_per_formula_unit": 6.19, "dimensions_of_bonding": 3, "is_polar": false, "nearest_neighbours_Å": {"Mo–O": 1.74, "Eu–O": 2.31, "Eu–Br": 2.94}, "neighbours": {"Eu1": "7 O (6 at 2.35 to 2.49 and 1 at 2.91 Å) and 1 Br at 3.06 Å", "Eu2": "5 O at 2.31 to 2.64 Å and 3 Br (1 at 2.94, 1 at 3.02 and 1 at 3.08 Å)", "Mo1 and Mo2": "4 O at 1.74 to 1.80 Å [MoO₄ tetrahedron, angles 99 to 114°]", "O1, O2 and O4": "1 Mo at 1.79 to 1.80 Å and 2 Eu at 2.36 to 2.64 Å", "O3, O5, O7 and O8": "1 Mo at 1.74 to 1.76 Å and 1 Eu at 2.31 to 2.37 Å", "O6": "1 Mo at 1.77 Å and 2 Eu at 2.35 and 2.91 Å", "Br1 and Br2": "2 Eu at 2.94 to 3.08 Å (112 to 132° apart)"}, "shortest_distances_of_other_pairs_Å": {"Eu–Mo": 3.34, "Mo–Mo": 3.93}, "lowest_mixture_of_other_formulas": [{"formula": "Eu2Mo3O12", "space_group": "C2/c", "share_of_atoms": 0.809, "formation_energy_eV_per_atom": -2.518, "structure_is_from": "the Materials Project"}, {"formula": "Eu2Br5", "space_group": "P2_1/m", "share_of_atoms": 0.167, "formation_energy_eV_per_atom": -2.125, "structure_is_by_analogy": true}, {"formula": "Br2", "share_of_atoms": 0.024}], "energy_above_that_mixture_meV_per_atom": -16}, "notes_on_the_results": {"notes": ["DFT reaches this structure both by itself and after a learned potential has taken the relaxation's first steps. No distortion of lower symmetry was looked for, except any that an order of spins or orbitals brings, so the crystal may be unstable against one.", "Through its 7 O and 1 Br, Eu1 shares edges with 2 Eu and 1 Mo, and corners with 1 Eu and 5 Mo. Through its 5 O and 3 Br, Eu2 shares edges with 3 Eu and 1 Mo, and corners with 1 Eu and 3 Mo. Through its 4 O, each Mo shares an edge with 1 Eu, and corners with 4 Eu.", "The formation energy is relative to distorted bcc Eu (antiferromagnetic in r²SCAN), bcc Mo, O₂ molecules and solid Br₂.", "Another structure of this formula, one built by analogy with a form of LaMoO₄Br, in space group Pc, lies 2 meV per atom above the crystal, which counts as a tie, and its volume is about 12% smaller.", "Its Eu has a moment of about 6 μB, which marks it as trivalent, or nearly so. The real trivalent ion has no moment in its ground state, since its orbital moment, which is left out here, cancels its spin. r²SCAN also puts its one empty majority-spin 4f level at or just above the Fermi level, which closes any real gap or makes it far too narrow.", "The magnetic order is undecided, since the lowest states are too close to rank with confidence.", "Its Fermi level lies about 0.3 eV below a gap of about 2.5 eV, with 4 holes between them for every 28 atoms. r²SCAN puts europium's filled 4f states too high, which often closes a gap, and then makes its magnetic order unreliable. In that functional the crystal's electrons nearly fill whole bands, so the real one may well be a semiconductor."]}, "run_times": {"relaxation_and_ground_state": ["The learned potential PET-OMat, first guess at the structure, which DFT may not use (28 atoms): 21 s on 4 vCPUs (AMD EPYC).", "r²SCAN single point, 23 runs (spin-polarised): from 19 s (28 atoms, 18 k-points) to 3.5 min (28 atoms, 200 k-points) on 16 vCPUs, summing to 27 min.", "r²SCAN relaxation, 2 runs (28 atoms, spin-polarised): 65 s (36 k-points, 6 steps) and 3.5 min (96 k-points, 7 steps) on 16 vCPUs (Intel Xeon).", "r²SCAN single point with band energies, 2 runs (28 atoms, 240 k-points, spin-polarised): 4.1 min (bands at 29 k-points) and 6.2 min (bands at 274 k-points) on 16 vCPUs (Intel Xeon).", "Together these used 11 vCPU-hours."]}}